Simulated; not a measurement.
{"formula": "SrPuO3", "space_group": "Pnma", "property": "relaxed structure and formation energy", "method": {"name": "r²SCAN+U (U = 1 eV on Pu)", "program": "dft", "known_error": "On 18 oxides and halides of Np and Pu in our tests, each left out of the fit of its elements' energies, it missed measured formation enthalpies by 0.04 eV per atom on average, but, partly against estimated enthalpies, it put some halides 0.05 to 0.27 too low."}, "notes": ["A learned potential took the relaxation's first steps, and DFT finished it. No distortion of lower symmetry was looked for, except any that an order of spins or orbitals brings, so the crystal may be unstable against one.", "The values with spin–orbit coupling rest on a further run, with no atom moved and the spins started along c. All the others leave it out.", "The hull is built from a list of measured and predicted phases of these elements, in the same method. Most of those were relaxed by a learned potential and then loosely by DFT, which in a few left the potential's cell as it was.", "The energies of the metals with a U, and of O₂, F₂ and Cl₂, each have a shift that is fitted to measured formation enthalpies.", "The density takes Pu's mass number as 244.", "A label such as O1 counts that element's sites, in the structure's order.", "The formation energy is relative to fcc Sr (ferromagnetic in r²SCAN, unlike the real metal; the moments lower that metal by about 8 meV per Sr atom), Pu's fitted energy and O₂'s fitted energy.", "The moments on plutonium are the spins alone, without the orbital moment, which opposes the spin and is usually as large or larger. The real moments on plutonium, and their order, may be quite different, or they may vanish.", "Plutonium has no stable isotope, so this crystal is radioactive.", "The formation energy isn't corrected for spin–orbit coupling.", "In our tests on NpO₂ and PuO₂, the gap in r²SCAN+U was 0.9 to 1.4 eV too narrow (against the measured gaps in McCleskey et al., J. Appl. Phys. 113, 013515, 2013).", "r²SCAN+U can choose the wrong magnetic order, or give one to a crystal that really has none."], "caution": "Some of these results are doubtful; see the notes after them.", "values": {"formation_energy_eV_per_atom": -3.385, "energy_above_hull_meV_per_atom": 26, "band_gap_eV": 1.31, "gap_is_direct": true, "least_direct_gap_eV": 1.31, "density_g_per_cm3": 8.01, "volume_Å3_per_atom": 15.74, "magnetic_order": "ferromagnetic", "kind_of_order_is_decided_in_this_method": true, "net_moment_μB_per_formula_unit": 4.0, "band_gap_with_spin_orbit_eV": 1.28, "dimensions_of_bonding": 3, "is_polar": false, "nearest_neighbours_Å": {"Pu–O": 2.23, "Sr–O": 2.51}, "neighbours": {"Sr": "8 O at 2.51 to 3.08 Å [1 more O at 3.57 Å]", "Pu": "6 O (2 at 2.23, 2 at 2.24 and 2 at 2.25 Å) [PuO₆ octahedron, angles 86 to 94°]", "O1": "2 Pu at 2.25 Å (144° apart) and 2 Sr at 2.51 and 2.59 Å", "O2": "2 Pu at 2.23 and 2.24 Å (147° apart) and 3 Sr (1 at 2.53, 1 at 2.81 and 1 at 3.08 Å)"}, "shortest_distances_of_other_pairs_Å": {"Sr–Pu": 3.51}, "lowest_mixture_of_other_formulas": [{"formula": "Sr2PuO4", "space_group": "Pbam", "share_of_atoms": 0.7, "formation_energy_eV_per_atom": -3.325, "structure_is_by_analogy": true}, {"formula": "PuO2", "space_group": "Fm-3m", "share_of_atoms": 0.3, "formation_energy_eV_per_atom": -3.613, "structure_is_from": "the Materials Project"}], "energy_above_that_mixture_meV_per_atom": 26}, "structure": {"cell": {"a": 6.164, "b": 8.56, "c": 5.965}, "sites": [["Sr", "4c", 0.048, 0.25, 0.4864], ["Pu", "4a", 0, 0, 0], ["O", "4c", 0.4521, 0.25, 0.6044], ["O", "8d", 0.2043, 0.5574, 0.7022]], "relaxed_in": "r²SCAN+U (U = 1 eV on Pu)", "before_relaxation": {"source": "a calculated one from the Open Quantum Materials Database", "space_group": "Pnma", "cell": {"a": 6.147, "b": 8.57, "c": 5.979}, "sites": [["Sr", "4c", 0.0469, 0.25, 0.4889], ["Pu", "4a", 0, 0, 0], ["O", "4c", 0.4585, 0.25, 0.6054], ["O", "8d", 0.1983, 0.5559, 0.6967]]}}, "notes_on_the_results": {"notes": ["Through its 8 O, Sr shares faces with 2 Pu, edges with 4 Sr and 4 Pu, and corners with 6 Sr and 2 Pu. Through its 6 O, Pu shares faces with 2 Sr, edges with 4 Sr, and corners with 2 Sr and 6 Pu (Pu–O–Pu 144 to 147°).", "Learned potentials relaxed some other structures of this formula and put them higher, and DFT didn't calculate them. The nearest is in space group Pm-3m, and is estimated to lie about 160 meV per atom higher.", "The relaxed crystal is itself among the listed phases, one built by analogy.", "Occupations of the f shells' natural orbitals, out of 1 for each spin, with U = 1 eV on Pu: Pu, majority 0.99 × 3, 0.98, 0.18, 0.16, 0.13 and minority 0.12, 0.11 × 2, 0.04 × 3, 0.00. These 5f orbitals are found without spin–orbit coupling, which would mix them, so the real states are combinations of them.", "The electrons with a U may settle in several states, and this is the lowest that a search found in this cell.", "The band gap is direct, at Γ. Both edges of the gap belong to the majority spin."]}, "run_times": {"relaxation_and_ground_state": ["The learned potential PET-OMat, first guess at the structure, which DFT may not use (20 atoms): 9 s on 4 vCPUs (Intel Xeon).", "r²SCAN+U single point, 10 runs (20 atoms, spin-polarised): from 51 s (24 k-points, light settings) to 2.7 min (36 k-points, light settings) on 4 vCPUs (Intel Xeon), summing to 19 min.", "r²SCAN+U single point, 18 runs (spin-polarised): from 35 s (20 atoms, 36 k-points, light settings) to 8.4 min (40 atoms, 128 k-points) on 16 vCPUs, summing to 34 min.", "r²SCAN+U single point (80 atoms, 64 k-points, spin-polarised): 10 min on 32 vCPUs (Intel Xeon).", "r²SCAN+U search for the lowest filling of the orbitals, 2 runs (20 atoms, 8 k-points, spin-polarised, light settings): 50 s to 2.7 min each on 4 vCPUs (Intel Xeon).", "r²SCAN+U relaxation (20 atoms, 36 k-points, spin-polarised, 9 steps): 3.3 min on 16 vCPUs (AMD EPYC).", "r²SCAN+U single point with band energies, 3 runs (20 atoms, spin-polarised): from 18 s (24 k-points, bands at 13 k-points) to 2.6 min (256 k-points, bands at 72 k-points) on 16 vCPUs (Intel Xeon), summing to 3.9 min.", "r²SCAN+U+SOC single point with band energies (20 atoms, 24 k-points, bands at 13 k-points): 12 min on 16 vCPUs (Intel Xeon).", "Together these used 21 vCPU-hours."]}}